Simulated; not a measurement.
{"formula": "Zn3P2S8", "space_group": "P-4n2", "property": "relaxed structure and ground state", "method": {"name": "LDA", "program": "dft", "in_general": "The crystal is relaxed with density functional theory in a plane-wave PAW code, using LDA, the local density approximation, with spin. DFT starts from a learned potential's guess (PET-MAD or PET-OMat) where that lies near the starting structure, and from the starting structure too where the guess goes far. A few collinear magnetic orders are tried wherever a moment survives, and the relaxation keeps the starting symmetry unless such an order lowers it. All this is at 0 K, for perfectly ordered crystals, without zero-point energy, spin–orbit coupling, a Hubbard U or long-range dispersion forces.", "caveats": ["Its PAW files were made for PBE, and in tests two programs' LDA formation energies typically differed by 0.01 eV per atom, and by 0.02 in oxides."]}, "values": {"volume_Å3_per_atom": 19.89, "density_g_per_cm3": 3.3, "formation_energy_eV_per_atom": -0.495, "band_gap_eV": 2.09, "least_direct_gap_eV": 2.09, "magnetic_order": "none"}, "structure": {"cell": {"a": 7.583, "c": 8.996}, "sites": [["Zn", "2a", 0, 0, 0], ["Zn", "4h", 0, 0.5, 0.0128], ["P", "4f", 0.2429, 0.2571, 0.25], ["S", "8i", 0.0133, 0.7484, 0.8587], ["S", "8i", 0.027, 0.2318, 0.3783]], "relaxed_in": "LDA", "starting_structure": "a measured one from the Crystallography Open Database", "before_relaxation": {"space_group": "P-4n2", "cell": {"a": 7.823, "c": 9.053}, "sites": [["Zn", "2a", 0, 0, 0], ["Zn", "4h", 0, 0.5, 0.0191], ["P", "4f", 0.2446, 0.2554, 0.25], ["S", "8i", 0.0216, 0.747, 0.8615], ["S", "8i", 0.0325, 0.234, 0.374]]}}, "measured": ["Measured at an unlisted temperature: a = 7.823 Å and c = 9.053 Å (Jörgens et al., Zeitschrift für anorganische und allgemeine Chemie 628, 1765, 2002; COD 1531661). The relaxed volume is 6.6% smaller. In the measured cell, the relaxed fractional coordinates put every atom within 0.08 Å of its measured place."], "notes_on_the_results": {"notes": ["Relaxed Zn₃P₂S₈: space group P-4n2, 26 atoms in the primitive cell, 19.89 Å³ per atom, 3.30 g/cm³", "Neighbours: Zn1 has 4 S at 2.30 Å [ZnS₄ tetrahedron]. Zn2 has 4 S (2 at 2.27 and 2 at 2.34 Å) [ZnS₄ tetrahedron, angles 103 to 129°]. P has 4 S (2 at 2.01 and 2 at 2.09 Å). S1 has 1 P at 2.09 Å and 2 Zn at 2.30 and 2.34 Å. S2 has 1 P at 2.01 Å and 1 Zn at 2.27 Å (P–S–Zn 104°). The shortest Zn–Zn distance is 3.79 Å.", "Formation energy: −0.495 eV per atom, from hcp Zn (space group P6_3/mmc), black P (space group Cmce; measured enthalpies usually start from red P or else from white P, which lies higher) and orthorhombic S₈ (space group Fddd).", "Magnetism: no moments survive from a start with parallel spins.", "Band gap (LDA): 2.09 eV, direct, at Γ."]}, "run_times": {"this_calculation": ["The learned potential PET-MAD, first guess at the structure, which DFT may not use (26 atoms): 10 s on 4 vCPUs (AMD EPYC).", "LDA single point, 2 runs (26 atoms): 21 s (3×3×3 k-mesh, spin-polarised) and 23 s (5×5×5 k-mesh) on 4 vCPUs (AMD EPYC).", "LDA relaxation (26 atoms, 3×3×3 k-mesh, 7 steps): 21 s on 4 vCPUs (AMD EPYC).", "LDA single point with band energies (26 atoms, 3×3×3 k-mesh, bands at 29 k-points): 13 s on 16 vCPUs (AMD EPYC).", "LDA single point with band energies (26 atoms, 3×3×3 k-mesh, bands at 3 k-points): 9 s on 4 vCPUs (AMD EPYC).", "Together these used 9.1 vCPU-minutes."]}}